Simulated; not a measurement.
{"formula": "SrMnSn", "space_group": "P4/nmm", "property": "refractive index and optical absorption", "method": {"name": "r²SCAN by independent particles, moved to HSE06's gap, without excitons, local fields, phonons or spin–orbit coupling", "program": "dft"}, "notes": ["In a magnet one shift for all transitions is crude, and those within an ion's own shell, which colour many such crystals, are missing.", "HSE06 can hold up moments and open a false gap in a compound that is really a metal, as many with one d electron or a mixed valence are.", "The remaining notes are on the crystal's structure and ground state.", "The ground state's two gaps alone don't show whether spin–orbit coupling has inverted the bands.", "r²SCAN can choose the wrong magnetic order, or give one to a crystal that really has none."], "caution": "Some of these results are doubtful; see the notes after them.", "structure": {"origin_choice": 2, "cell": {"a": 4.675, "c": 7.704}, "sites": [["Sr", "2c", 0.25, 0.25, 0.3255], ["Mn", "2a", 0.75, 0.25, 0], ["Sn", "2c", 0.25, 0.25, 0.7891]], "relaxed_in": "r²SCAN", "starting_structure": "a measured one from the Crystallography Open Database"}, "values": {"refractive_index_at_589_nm": null, "onset_of_direct_absorption_at_1_per_μm_eV": null}, "ground_state": {"method": "r²SCAN", "program": "dft", "energy_above_hull_meV_per_atom": 0, "magnetic_order": "antiferromagnetic"}, "notes_on_the_results": {"notes": ["The unshifted direct gap is under 0.15 eV. The dipoles grow as one over that gap, and a shift doesn't shrink them, so the absorption near the edge can be far too high. So none of the figures in these notes is given as a value.", "Optical spectrum by independent particles, in the DFT code with r²SCAN, without excitons, local fields, phonons or spin–orbit coupling. Every transition is moved up by 0.07 eV, which makes the least direct gap 0.20 eV, as in HSE06. The band gap in HSE06 is 0.18 eV, and without phonons nothing is absorbed between the two.", "The transition across r²SCAN's least direct gap is weak: its Kane energy 2|p|²/m is 0.04 eV, as a mean over polarisations (0.07 across c and 0.00 along c). That is summed over the 2 transitions within about 0.03 eV of the lowest. The first one at that point whose mean Kane energy is 1 eV or more lies 0.39 eV higher.", "Averaged over polarisations, absorption reaches 1 per μm (10⁴ cm⁻¹) at 0.33 eV, which is 0.15 eV above the band gap of 0.18 eV, and 10 per μm at 1.17 eV. At 589 nm (2.10 eV) it is 47 per μm.", "Some polarisation reaches 1 per μm at 0.28 eV, and at 0.68 eV all of them do, a spread of 0.40 eV. By axis, it is first reached at 0.28 eV across c and 0.68 eV along c.", "Up to 7 eV, the mean ε₂ has a peak of 20 at 2.4 eV.", "With the ions held, the mean permittivity is 18.47 in the static limit, for a long-wave index of 4.30 and a birefringence of 0.562. At 589 nm the mean refractive index is 4.14 (4.00 across c and 4.47 along c), with a birefringence of 0.469. That photon's energy lies above the direct gap, so the index there is the real part of a complex one, and can change fast with the wavelength. The mean index doesn't rise from 656 nm to 486, where it is 4.47 and 3.24, so it has no Abbe number.", "Sunlight (AM1.5G) offers 69.0 mA/cm² above the band gap of 0.18 eV, of which a film 500 nm thick on a mirror, with no reflection at its front, absorbs 66.9. With only the radiative loss of a perfect absorber with that gap, the film's efficiency would be 0.9%.", "The remaining notes are on the crystal's structure and ground state.", "Calculated moments can open a gap as narrow as this crystal's in one that is really a metal, as r²SCAN's do in TaSe₂, though a real gap may also be wider."], "on_the_method": {"known_error": "Our tests don't cover a spectrum that fails its checks."}}, "run_times": {"this_property": ["HSE06 single point with band energies, 8 runs (12 atoms, 36 k-points, spin-polarised): from 39 s (bands at 3 k-points) to 59 s (bands at 6 k-points) on 16 vCPUs (AMD EPYC), summing to 6.9 min.", "HSE06 single point (12 atoms, 36 k-points, spin-polarised): 96 s on 16 vCPUs (AMD EPYC).", "r²SCAN single point with independent-particle optics, 2 runs (12 atoms, 128 k-points, spin-polarised): 37 s (1 k-point for the optics, 56 empty bands) and 18 min (101 empty bands) on 4 vCPUs (AMD EPYC).", "Together these used 3.5 vCPU-hours."]}}